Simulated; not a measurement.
{"formula": "CsGeI3", "space_group": "R3m", "property": "relaxed structure and ground state", "method": {"name": "PBE+D3", "program": "dft", "in_general": "The crystal is relaxed with density functional theory in a plane-wave PAW code, using PBE+D3, with spin. That is PBE, a GGA functional, with the D3(BJ) correction for dispersion forces. DFT starts from a learned potential's guess (PET-MAD or PET-OMat) where that lies near the starting structure, and from the starting structure too where the guess goes far. A few collinear magnetic orders are tried wherever a moment survives, and the relaxation keeps the starting symmetry unless such an order lowers it. All this is at 0 K, for perfectly ordered crystals, without zero-point energy, spin–orbit coupling or a Hubbard U.", "caveats": ["Spin–orbit coupling, which is left out, may narrow this gap. In our tests on 207 iodides, pooled over methods from PBE and r²SCAN to hybrids and G₀W₀, it took 0.2 eV off the gap in the median, and up to 0.5."]}, "values": {"volume_Å3_per_atom": 41.84, "density_g_per_cm3": 4.65, "formation_energy_eV_per_atom": -0.857, "band_gap_eV": 0.71, "least_direct_gap_eV": 0.71, "magnetic_order": "none"}, "structure": {"cell": {"a": 8.332, "c": 10.439}, "sites": [["Cs", "3a", 0, 0, 0], ["Ge", "3a", 0, 0, 0.4726], ["I", "9b", 0.1671, 0.8329, 0.3364]], "relaxed_in": "PBE+D3", "starting_structure": "a measured one from the Crystallography Open Database", "before_relaxation": {"space_group": "R3m", "cell": {"a": 8.358, "c": 10.61}, "sites": [["Cs", "3a", 0, 0, 0], ["Ge", "3a", 0, 0, 0.4706], ["I", "9b", 0.1639, 0.8361, 0.3391]]}}, "measured": ["Measured at an unlisted temperature: a = 8.358 Å and c = 10.610 Å (Stoumpos et al., Journal of the American Chemical Society, 2015; COD 4123710). The relaxed volume is 2.2% smaller. In the measured cell, the relaxed fractional coordinates put every atom within 0.05 Å of its measured place."], "notes_on_the_results": {"notes": ["Relaxed CsGeI₃: space group R3m, 5 atoms in the primitive cell, 41.84 Å³ per atom, 4.65 g/cm³", "Neighbours: Cs has 12 I (6 at 4.17, 3 at 4.20 and 3 at 4.26 Å) [CsI₁₂ cuboctahedron]. Ge has 6 I (3 at 2.80 and 3 at 3.16 Å). I has 2 Ge at 2.80 and 3.16 Å (170° apart) and 4 Cs (2 at 4.17, 1 at 4.20 and 1 at 4.26 Å).", "Formation energy: −0.857 eV per atom, from bcc Cs (space group Im-3m), Ge (space group Fd-3m) and solid I₂ (space group Cmce).", "Magnetism: no moments survive from a start with parallel spins.", "Band gap (PBE+D3): 0.71 eV, direct, at the zone-boundary point k = (0, 0, 1.5). Spin–orbit coupling, which is left out, may narrow this gap. In our tests on 207 iodides, pooled over methods from PBE and r²SCAN to hybrids and G₀W₀, it took 0.2 eV off the gap in the median, and up to 0.5. Here k is in the reciprocal axes of the conventional cell."]}, "run_times": {"this_calculation": ["PBE+D3 single point (5 atoms, 54 k-points, spin-polarised): 12 s on 4 vCPUs (Intel Xeon).", "PBE+D3 relaxation, 2 runs (5 atoms): 51 s (108 k-points, 10 steps) and 58 s (196 k-points, 7 steps) on 4 vCPUs (Intel Xeon).", "PBE+D3 single point with band energies, 3 runs (5 atoms, 108 k-points): from 8 s (bands at 4 k-points) to 28 s (bands at 101 k-points) on 4 vCPUs, summing to 46 s.", "s-dftd3, D3 dispersion energies at several volumes (5 atoms): 1 s on 4 vCPUs (AMD EPYC).", "Together these used 11 vCPU-minutes."]}}